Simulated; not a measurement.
{"formula": "K3Y2ScSe6", "space_group": "C2/m", "property": "refractive index and optical absorption", "method": {"name": "r²SCAN+rVV10 by independent particles, moved to HSE06's gap, without excitons, local fields, phonons or spin–orbit coupling", "program": "dft", "known_error": "In our tests on 54 crystals with direct gaps over 1.2 eV, it missed the refractive index measured below the gap by 3% on average, while Abbe numbers were about a quarter too high, and absorption near the edge was often only half the measured."}, "notes": ["The onsets share the error of HSE06's gap. In our tests on 150 semiconductors to which it gave 1 to 4 eV, HSE06 missed the measured gap by 0.3 eV on average, and was up to about 1 eV too narrow in ionic ones.", "Coordinates of k are in the reciprocal axes of the conventional cell.", "The remaining notes are on the crystal's structure and ground state.", "The gap in r²SCAN+rVV10 is typically 20 to 30% too narrow, by our tests."], "values": {"refractive_index_at_long_wavelengths": 2.3, "electronic_permittivity": 5.3, "refractive_index_at_589_nm": 2.46, "refractive_index_at_589_nm_by_polarisation": {"perpendicular to the ab plane": 2.33, "along b": 2.52, "along a": 2.52}, "birefringence_at_long_wavelengths": 0.132, "birefringence_at_589_nm": 0.188, "abbe_number": 10, "onset_of_direct_absorption_at_1_per_μm_eV": 3.38, "onset_above_band_gap_eV": 0.78, "onset_of_direct_absorption_at_10_per_μm_eV": 3.5, "direct_absorption_at_589_nm_per_μm": 0, "efficiency_of_an_ideal_solar_cell_0.5_μm_thick_by_direct_absorption_percent": 1.4}, "structure": {"cell": {"a": 7.122, "b": 12.336, "c": 7.907, "beta": 107.5}, "sites": [["K", "2a", 0, 0, 0], ["K", "4g", 0, 0.3306, 0], ["Y", "4h", 0, 0.1664, 0.5], ["Sc", "2d", 0, 0.5, 0.5], ["Se", "4i", 0.2469, 0, 0.7049], ["Se", "8j", 0.2288, 0.3392, 0.7041]], "relaxed_in": "r²SCAN+rVV10", "starting_structure": "a calculated one from the Alexandria database"}, "ground_state": {"method": "r²SCAN+rVV10", "program": "dft", "energy_above_hull_meV_per_atom": 7, "magnetic_order": "none"}, "notes_on_the_results": {"notes": ["Every transition is moved up by 0.59 eV, which makes the least direct gap 3.18 eV, as in HSE06. The band gap in HSE06 is 2.60 eV, and without phonons nothing is absorbed between the two.", "The transition across r²SCAN+rVV10's least direct gap, at a point near k = (0, 0.84, 0), is forbidden or nearly so: its Kane energy 2|p|²/m is under 0.01 eV. The first transition at that point whose mean Kane energy is 1 eV or more lies 0.54 eV higher.", "Some polarisation reaches 1 per μm at 3.37 eV, and at 3.47 eV all of them do, a spread of 0.10 eV. The first polarisation lies along b and the last perpendicular to the ab plane, 90° apart.", "Up to 10 eV, the mean ε₂, smoothed by 0.1 eV, has peaks of 7.9 at 3.8 eV, 5.9 at 5.0 eV and 7.2 at 7.4 eV.", "Sunlight (AM1.5G) offers 5.1 mA/cm² above the band gap of 2.60 eV, of which a film 500 nm thick on a mirror, with no reflection at its front, absorbs 0.7 by direct transitions. With only the radiative loss of a perfect absorber with that gap, a film's efficiency would be 1.4%. With so indirect a gap a real film also absorbs with a phonon's help, as silicon does, and could be far more efficient.", "Spin–orbit coupling, which is left out, narrows the band gap by 0.15 eV, but hardly changes the least direct one."]}, "run_times": {"this_property": ["HSE06 single point with band energies (12 atoms, 30 k-points, bands at 5 k-points): 21 s on 16 vCPUs (AMD EPYC).", "r²SCAN+rVV10 single point with independent-particle optics (12 atoms, 60 k-points, 30-point k-mesh for the optics, 153 bands, k·p interpolation between the k-points): 2.7 min on 4 vCPUs (Intel Xeon).", "r²SCAN+rVV10 single point with independent-particle optics (12 atoms, 60 k-points, 1 k-point for the optics, 41 empty bands): 59 s on 4 vCPUs (Intel Xeon).", "Together these used 20 vCPU-minutes."]}}